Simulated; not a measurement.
{"formula": "Sr2CuO2I2", "space_group": "I4/mmm", "property": "band gap", "method": {"name": "HSE06, without phonons or spin–orbit coupling, but for the values that name the coupling", "program": "dft", "known_error": "In our tests on nine magnetic oxides of copper, HSE06's gap was always wider than the measured one, by 1.4 eV on average."}, "notes": ["Whether the gap is direct is judged in the zone of the magnetic cell, which is twice as large as the crystal's primitive cell and folds its bands.", "That is with the moments along c, and is only an estimate, since a magnet's band edges may be other states in the two methods.", "The remaining notes are on the crystal's structure and ground state.", "r²SCAN+rVV10 can choose the wrong magnetic order, or give one to a crystal that really has none."], "structure": {"cell": {"a": 4.02, "c": 19.825}, "sites": [["Sr", "4e", 0, 0, 0.417], ["Cu", "2a", 0, 0, 0], ["O", "4c", 0, 0.5, 0], ["I", "4e", 0, 0, 0.1703]], "relaxed_in": "r²SCAN+rVV10", "starting_structure": "a calculated one from the Materials Project"}, "values": {"band_gap_eV": 2.28, "gap_type": "indirect", "least_direct_gap_eV": 2.36, "band_gap_with_spin_orbit_eV": 2.25, "sizes_of_the_largest_moments_within_atomic_spheres_μB": {"Cu": 0.67}}, "ground_state": {"method": "r²SCAN+rVV10", "program": "dft", "energy_above_hull_meV_per_atom": 0, "band_gap_eV": 0.54, "band_gap_with_spin_orbit_eV": 0.51, "magnetic_order": "antiferromagnetic"}, "notes_on_the_results": {"notes": ["The gap with spin–orbit coupling is HSE06's, less the 0.03 eV that the coupling takes from the gap in r²SCAN+rVV10 on this structure."]}, "run_times": {"this_property": ["HSE06 single point with band energies (14 atoms, 36 k-points, bands at 7 k-points, spin-polarised): 57 s on 16 vCPUs (AMD EPYC)."]}}